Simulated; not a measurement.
{"property": "capture of carriers at a defect's level", "host": "wurtzite AlN", "formula": "AlN", "space_group": "P6_3mc", "defect": "Zr on a site of Al", "symbol": "Zr_Al", "level": "(0/-1)", "series": ["Capture at the levels of Zr_Al in wurtzite AlN", "Capture at the (0/-1) level of Zr_Al in wurtzite AlN, alone and with a neighbouring defect", "Capture at the (0/-1) level of defects on a site of Al in wurtzite AlN", "Capture at the (0/-1) level of Zr on a cation's site, in several hosts"], "method": "Every value is calculated by DFT, and not measured, in our plane-wave PAW DFT code. Each is under its method's name: the screened hybrid HSE06; DD-r²SCAN, which is r²SCAN with a share of 1/ε∞ = 0.236 of unscreened exact exchange; the middle-range hybrid HISS; or plain r²SCAN, whose gap is too narrow. The cell has 160 sites, on r²SCAN's lattice, with one mean-value k-point and smooth cutoffs centred on 480 eV (HSE06 and HISS) and 510 eV (DD-r²SCAN and r²SCAN). Each charge's start came from a search of many sites, shapes and spins in r²SCAN and HSE06, on an earlier build. HSE06 relaxed those starts. To find two states that a downhill path joins, one charge's structure is then given the other charge and relaxed. Each method relaxed both states at those spins, and followed each along the line through the minima, with closed shells kept unpolarised. Lower electronic states were searched for at both minima's structures, and not at the other points. The points take a looser SCF tolerance than the default, which moved a test's energy by under 0.2 meV. Where the carrier leaves its orbital on the defect, the difference of the two curves is extended as a straight line. Levels have Kumagai and Oba's correction (Phys. Rev. B 89, 195205), and count from that method's own band edges. The ions beyond the cell are added, as a second vibration that a point charge displaces, to the relaxation energies, Huang–Rhys factors, light, barriers and cross-sections. Cross-sections follow Alkauskas, Yan and Van de Walle (Phys. Rev. B 90, 075202), on each method's anharmonic curves. All take HSE06's electron–phonon coupling with the bands within 26 meV of the edge, uncorrected for the cell's charge, and a point charge's Sommerfeld factor at HSE06's harmonic mean mass. That analysis is by our own code. There is no spin–orbit coupling, dispersion term, vibrational entropy or narrowing of the gap by vibrations.", "lab_check": {"result": "This kind missed most of the marks that were set before it was compared with measurements. Only its levels passed. The figures are HSE06's, mostly for Si, Ge and GaN, and no gate oxide or silicon nitride was checked.", "levels": "Passed in HSE06 and DD-r²SCAN, and missed in the other two. 55 of 57 were found, and missed by 0.13 eV on average (10% of the gap), and by up to 0.67. DD-r²SCAN's missed by 0.13, HISS's by 0.18 and r²SCAN's by 0.28. Differences within a host missed by 0.14 eV, which is 90% of their mean size, though those over 0.2 eV had the right sign in 93% of pairs. The only three in oxides (Ga₂O₃ and ZnO) were all about 0.4 eV too shallow (34 to 71% of their depth). HSE06's gaps of GaN and AlN are 8% too narrow, and the other hybrids' 5 to 16% too wide. Oxides' gaps may be further off.", "relaxation_energies": "Missed. 20 were too large by 0.17 eV on average (53% of the measured mean), as an offset and not a factor, and the other hybrids' were larger still. In GaN about 0.07 eV of that comes from how the measured ones are defined. Changes within a host were good to 28%, and those over 0.1 eV had the right sign in 96% of pairs. Ten phonon energies were 37% too low, largely as they leave out the ions beyond the cell.", "light": "Missed. All 16 energies were too low, by 0.45 eV on average (17%; DD-r²SCAN's missed by 12% and HISS's by 11%) and by up to 1.3 in ZnO, though changes over 0.2 eV within a host all had the right sign. Ten widths in GaN were within 11% on average, but their order was unreliable.", "cross_sections": "Missed badly. 30 of 44 got a value. The 16 that release under three times their relaxation energy were off by a median factor of 10, and by up to 10⁵. The other 14 were off by a median factor of about 6,000, and by up to 10¹⁰ or more, nearly all too low, as were all 7 at attractive centres.", "barriers": "Missed. The cross-sections' own had a value for only 11, which missed by 0.02 eV on average, or as much as their size. Of the 16 classical barriers on the curves, 8 were under 0.1 eV, and the rest were 0.12 to 2.3 eV. So a high barrier or a small cross-section here doesn't show that the real capture is slow."}, "known_error": "A random sample, of 69 levels of 25 defects, was repeated in HSE06 in a cell about twice as large, at one k-point. In gaps over 2 eV the levels moved by 0.3% of the gap on average, the relaxation energies by 1.5% of their mean and the barriers by 5% of theirs. In narrower gaps those were 1.3%, 7% and 27%, the last mostly in a few cases. Cross-sections typically moved under twofold, but at worst by over 10⁵ (in Ge). By the later, fuller set of those repeats, about one in nine distances between the minima, and one in seven Huang–Rhys factors, moved by 10% or more. Searching 26 crossings in all coordinates changed their barriers by about 20% of their mean, and lowered 5 by over 0.1 eV. In a small cell, VASP's HSE06 repeated 172 sums of the two relaxation energies to 0.3% of their mean in the wider gaps, and to 0.5% in the narrower. In one more it ended in another electronic state, and was 55% higher. A barrier that rests on an extended curve is rough. Searching 61 defects again, with three times the random moves, found a lower state at 7 of their 183 stable charges (4%).", "definitions": "Q is the mass-weighted distance along the straight line from the higher charge's minimum (x = 0) to the lower's (x = 1). A charge's relaxation energy is its energy at the other's structure above its own minimum. Its phonon energy is from the cell's curvature along Q about that minimum, and its Huang–Rhys factor counts the phonons in its relaxation. A barrier on the curves is the least classical energy at which the two states meet, with the carrier at its band's edge. Tunnelling or a crossing off the line can make a real activation energy far lower, and a repulsive centre's field adds to it. Marcus's is (released − λ)²/4λ, for the mean relaxation energy λ, where the two are within twofold. A capture is inverted if it releases more than the final charge's relaxation energy. Light's energies are vertical ones, between the level and that band's edge. They're given where they lie in the gap and both charges keep the carrier on the defect, and don't show that it glows. A width is at half height, for a Gaussian. It takes one vibration along the line for all those in the cell, and so is narrower than they would give wherever soft and stiff ones both take part. A cross-section is for direct capture by many phonons alone, into one final structure, and is the coefficient over √(3kT/m), with the density-of-states mass. It leaves out capture through excited or hydrogen-like states, other vibrations, Auger capture and light, so a real one can be far larger. The carrier is taken to be in its band, though many oxides trap holes by themselves. A host's atom between the sites, with an empty site beside it, has sometimes just swung aside by about 1 Å, with its bonds whole. A small v is a vacancy.", "band_gap_eV": {"HSE06": 5.59, "DD-r²SCAN": 6.65, "HISS": 6.62, "r²SCAN": 4.91}, "level_above_valence_band_eV": {"HSE06": 5.23, "DD-r²SCAN": 5.79, "HISS": 5.82, "r²SCAN": 4.65}, "distance_between_the_minima_u½Å": {"HSE06": 1.63, "DD-r²SCAN": 1.66, "HISS": 1.58, "r²SCAN": 1.67}, "longest_move_of_an_atom_Å": {"HSE06": 0.14, "DD-r²SCAN": 0.15, "HISS": 0.14, "r²SCAN": 0.15}, "part_of_each_relaxation_energy_from_ions_beyond_the_cell_eV": 0.2, "states": [{"charge": 0, "net_spin_μB": 1, "structure_in_HSE06": "One Zr lies on a 4-fold site of Al, with 5 N at 2.06 to 2.74 Å.", "relaxation_energy_eV": {"HSE06": 0.73, "DD-r²SCAN": 0.8, "HISS": 0.79, "r²SCAN": 0.75}, "phonon_energy_meV": {"HSE06": 41, "DD-r²SCAN": 43, "HISS": 45, "r²SCAN": 40}, "Huang_Rhys_factor": {"HSE06": 15.0, "DD-r²SCAN": 16.0, "HISS": 15.0, "r²SCAN": 15.0}}, {"charge": -1, "net_spin_μB": 2, "structure_in_HSE06": "One Zr lies 0.36 Å from a 4-fold site of Al, with 5 N at 2.13 to 2.66 Å.", "relaxation_energy_eV": {"HSE06": 0.67, "DD-r²SCAN": 0.74, "HISS": 0.73, "r²SCAN": 0.68}, "phonon_energy_meV": {"HSE06": 40, "DD-r²SCAN": 42, "HISS": 43, "r²SCAN": 40}, "Huang_Rhys_factor": {"HSE06": 14.0, "DD-r²SCAN": 15.0, "HISS": 14.0, "r²SCAN": 14.0}}], "electron_capture": {"reaction": "Zr_Al(0) + e⁻ → Zr_Al(-1)", "centre": "neutral", "energy_released_eV": {"HSE06": 0.36, "DD-r²SCAN": 0.86, "HISS": 0.79, "r²SCAN": 0.26}, "barrier_on_the_curves_eV": {"HSE06": 0.04, "DD-r²SCAN": 0.01, "HISS": 0.0, "r²SCAN": 0.07}, "Marcus's_barrier_eV": {"HSE06": 0.04, "DD-r²SCAN": 0.0, "HISS": 0.0, "r²SCAN": 0.07}, "emitted_light_eV": {"DD-r²SCAN": 0.12, "HISS": 0.06}, "absorbed_light_that_frees_the_carrier_eV": {"HSE06": 1.09, "DD-r²SCAN": 1.66, "HISS": 1.58, "r²SCAN": 1.0}, "doubts_on_the_cross_section": "The coupling is that of one of several orbitals of nearly the same energy, so the carrier's own may differ. With the coupling at Zr_Al(0) instead, HSE06 gives 3.4e-17 cm².", "direct_multiphonon_cross_section_at_300_K_cm²": {"HSE06": 2.4e-18, "DD-r²SCAN": 9e-18, "HISS": 8.8e-18, "r²SCAN": 7.4e-19}, "its_range_among_the_hybrids_in_decades": 0.6, "in_HSE06": {"coupling_eV_per_u½Å": 0.0016, "coupling_taken_at": "Zr_Al(-1)", "Sommerfeld_factor_at_300_K": 1.0, "coefficient_at_300_K_cm³_per_s": 5.2e-11, "cross_section_cm²": {"150 K": 3.2e-18, "450 K": 2.1e-18}, "its_activation_energy_near_300_K_eV": -0.01}}, "hole_capture": {"reaction": "Zr_Al(-1) + h⁺ → Zr_Al(0)", "centre": "attractive", "energy_released_eV": {"HSE06": 5.23, "DD-r²SCAN": 5.79, "HISS": 5.82, "r²SCAN": 4.65}, "barrier_rests_on_an_extended_curve_in": "HSE06, DD-r²SCAN, HISS and r²SCAN", "barrier_on_the_curves_eV": {"HSE06": "over 2.5", "DD-r²SCAN": "over 2.5", "HISS": "over 2.5", "r²SCAN": "over 2.5"}, "Marcus's_barrier_eV": {"HSE06": "over 2.5", "DD-r²SCAN": "over 2.5", "HISS": "over 2.5", "r²SCAN": "over 2.5"}, "emitted_light_eV": {"HSE06": 4.5, "DD-r²SCAN": 4.98, "HISS": 5.03, "r²SCAN": 3.9}, "its_width_at_0_K_eV": {"HSE06": 0.49, "DD-r²SCAN": 0.51, "HISS": 0.51, "r²SCAN": 0.49}, "absorbed_light_that_frees_the_carrier_eV": {"DD-r²SCAN": 6.53, "HISS": 6.56}, "doubts_on_the_cross_section": "In HSE06 the capture releases over three times its relaxation energy, where one vibration gives far too little, and other routes usually take over. An attractive centre often captures much faster through its hydrogen-like states.", "direct_multiphonon_cross_section_at_300_K_cm²": {"HSE06": "under 1e-24", "DD-r²SCAN": "under 1e-24", "HISS": "under 1e-24", "r²SCAN": "under 1e-24"}, "in_HSE06": {"coupling_eV_per_u½Å": 0.0005, "coupling_taken_at": "Zr_Al(0)", "Sommerfeld_factor_at_300_K": 16.0}}, "agreement_between_methods": {"the_level_lies": {"in the gap's upper half": "HSE06, DD-r²SCAN, HISS and r²SCAN"}, "the_lower_barrier_on_the_curves_is": {"the electron's": "HSE06, DD-r²SCAN, HISS and r²SCAN"}, "the_electron's_capture_is": {"not inverted": "HSE06 and r²SCAN", "inverted": "DD-r²SCAN and HISS"}, "the_hole's_capture_is": {"inverted": "HSE06, DD-r²SCAN, HISS and r²SCAN"}, "range_of_λ_among_the_hybrids_as_percent_of_its_mean": 9}, "atoms_in_HSE06": {"orbital_that_takes_the_carrier": "By Löwdin's projections at x = 0.5 and one k-point, which can make like atoms differ, it has 67% on Zr1 (mostly d), and 2% on the half of the atoms that is furthest from the defect.", "bonds_and_near_distances_that_change_most_Å_from_0_to_-1": ["N4–Zr1 2.217 → 2.344", "N5–Zr1 2.743 → 2.655", "N2–Zr1 2.059 → 2.141", "N1–Zr1 2.058 → 2.134", "Al2–N5 1.964 → 1.919", "Al1–N2 1.871 → 1.826"], "columns": "atom | place at x = 0, in Å from the defect's middle | move to x = 1, in Å | moments at x = 0 and 1, in μB | Bader charges likewise", "nearest_atoms": ["Zr1 | 0.00 0.00 0.00 | 0.07 0.04 -0.12 | 0.59 1.05 | 1.98 1.62", "N1 | -1.69 1.10 -0.43 | -0.07 0.01 0.01 | 0.02 0.06 | -2.32 -2.40", "N2 | 0.10 -2.01 -0.43 | -0.03 -0.07 0.01 | 0.02 0.06 | -2.32 -2.40", "N3 | 1.81 1.05 -0.42 | 0.08 0.05 0.00 | 0.04 0.06 | -2.35 -2.40", "N4 | 0.06 0.04 2.22 | 0.01 0.01 0.01 | 0.04 0.04 | -2.37 -2.42", "N5 | 0.07 0.04 -2.74 | 0.00 0.00 -0.04 | 0.01 0.05 | -2.48 -2.54", "Al1 | -1.50 -2.71 0.24 | -0.01 -0.01 0.01 | 0.02 0.03 | 2.48 2.48", "Al2 | 0.07 0.05 -4.71 | 0.00 0.00 0.01 | 0.00 0.01 | 2.48 2.48"]}, "curves_in_HSE06": {"columns": "x | Q in u½Å | the cell's energy in eV above its own minimum, of Zr_Al(0) | of Zr_Al(-1). Brackets mark a point that the curve leaves out, as one charge's electrons are changing their state there or before it, and a dash one that wasn't obtained.", "points": ["-2.35 | -3.82 | 2.597 | –", "-1.66 | -2.69 | 1.367 | –", "-1.07 | -1.74 | 0.592 | (1.610)", "-0.51 | -0.83 | 0.138 | 1.018", "0.00 | 0.00 | 0.000 | 0.472", "0.25 | 0.41 | 0.033 | 0.271", "0.50 | 0.81 | 0.134 | 0.123", "0.75 | 1.22 | 0.302 | 0.031", "1.00 | 1.63 | 0.532 | 0.000", "1.53 | 2.49 | (1.128) | 0.147", "2.07 | 3.36 | – | 0.607", "2.61 | 4.25 | – | 1.405", "3.18 | 5.17 | – | 2.603"]}, "host_crystal": {"primitive_cell_Å": ["3.1071 0.0000 0.0000", "-1.5536 2.6908 0.0000", "0.0000 0.0000 4.9789"], "supercell_matrix": [[-4, 0, 0], [1, -2, 2], [2, 5, 0]], "nearest_image_Å": 12.4, "means_over_directions_in_r²SCAN": {"optical_permittivity": 4.24, "static_permittivity": 8.23, "mean_longitudinal_optical_phonon_meV": 113}, "masses_of_one_band_and_valley_in_HSE06": {"electron": {"density_of_states": 0.3, "harmonic_mean": 0.3}, "hole": {"density_of_states": 1.6, "harmonic_mean": 0.64}}}, "run_times": ["HSE06 relaxation and search for lower electronic states in our DFT code, 3 runs (160 atoms): 22 to 25 s each on one H100.", "HSE06 in our DFT code: both charges' relaxations, the points of both curves, and the searches for lower electronic states (160 atoms): 166 s on one H100.", "HSE06 relaxation of the perfect supercell, and band edges in the primitive cell, in our DFT code (160 atoms): 16 s on one H200.", "HSE06 electron–phonon couplings with the band edges in our DFT code (160 atoms): 108 s on one H100.", "DD-r²SCAN in our DFT code: both charges' relaxations, the points of both curves, and the searches for lower electronic states (160 atoms): 250 s on one H100.", "DD-r²SCAN relaxation of the perfect supercell, and band edges in the primitive cell, in our DFT code (160 atoms): 17 s on one H200.", "HISS in our DFT code: both charges' relaxations, the points of both curves, and the searches for lower electronic states (160 atoms): 297 s on one H100.", "HISS relaxation of the perfect supercell, and band edges in the primitive cell, in our DFT code (160 atoms): 34 s on one H200.", "r²SCAN in our DFT code: both charges' relaxations, the points of both curves, and the searches for lower electronic states (160 atoms): 606 s on 32 vCPUs (Intel Xeon).", "r²SCAN relaxation of the perfect supercell, and band edges in the primitive cell, in our DFT code (160 atoms): 12 s on one H200."]}